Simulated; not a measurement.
{"series": "on bare TiN(100): AlMe₃ monomer loses one Me after another, the first as it arrives from the gas", "what_changes": "the number of ligands already lost", "about": "These values are gathered from the members' own records, and the series may have further members that aren't given here. A pair of members is compared in the methods that have both. The methods disagree on it if two put it in opposite orders, each by more than any stated margin, and it's otherwise too close to tell if one is within that margin. Signs are counted likewise. A percentage is null where the mean size is within the margin. Agreement between methods doesn't show that they're right.", "quantities": [{"quantity": "the barrier from the lowest earlier minimum on the surface to the saddle, in eV", "methods_and_checks": [{"for": ["0"], "about": "Plane-wave PAW DFT on slabs in the DFT code, with no zero-point terms. A learned potential proposed the structures, r²SCAN+rVV10 converged them, and any other method is a single point on those. This sort of step missed our check against measurements. Against 10 barriers from the gas to the dissociation of H₂, CH₄ and NH₃ on elemental metals, derived from experiments, r²SCAN+rVV10 was off by 0.34 eV on average (55% of their mean size), and too low in 9. Of 24 differences over 0.3 eV between those cases, r²SCAN+rVV10 had the right sign in 24, and was off by 0.26 eV (35%) on average. Most of the references are for a rigid face, where ours relaxes. That of H₂ on Ru is on the way in from the gas, where ours is a later saddle. No precursor was checked. RPBE has no dispersion term, so can put a state that dispersion binds, as it does a large adsorbed molecule, far too high. The methods' agreement is therefore also counted without it."}, {"for": ["1"], "about": "Plane-wave PAW DFT on slabs in the DFT code, with no zero-point terms. A learned potential proposed the structures, r²SCAN+rVV10 converged them, and any other method is a single point on those. This sort of step hasn't been checked against measurements. Where 17 of our saddles' energies from the gas were set against experiments, mostly for small molecules on silicon and metals, r²SCAN+rVV10 was off by 0.38 eV on average (70% of their mean size), and too low in 16. On the same structures the error was 0.30 eV (55%) in rev-vdW-DF2, 0.28 eV (51%) in RPBE. RPBE has no dispersion term, so can put a state that dispersion binds, as it does a large adsorbed molecule, far too high. The methods' agreement is therefore also counted without it."}], "members": [{"member": "0", "note": "Its own record lists a doubt. The program warned of one of its states in rev-vdW-DF2 and RPBE.", "r²SCAN+rVV10": 1.56, "rev-vdW-DF2": 1.48, "RPBE": 1.46}, {"member": "1", "note": "Its own record lists a doubt. Its saddle is very loose, or another motion's. The program warned of one of its states in rev-vdW-DF2 and RPBE.", "r²SCAN+rVV10": 1.33, "rev-vdW-DF2": 1.26, "RPBE": 1.34}], "agreement": {"margin": 0.03, "all methods but RPBE": {"on_each_member's_sign": {"agree": 2, "disagree": 0}, "on_each_pair's_order": {"agree": 1, "disagree": 0}}, "all methods": {"on_each_member's_sign": {"agree": 2, "disagree": 0}, "on_each_pair's_order": {"agree": 1, "disagree": 0}}, "rev-vdW-DF2 against r²SCAN+rVV10": {"on_each_member's_sign": {"agree": 2, "disagree": 0}, "on_each_pair's_order": {"agree": 1, "disagree": 0}, "mean_difference": -0.075, "mean_absolute_difference_as_percent_of_the_mean_size": 5.2, "mean_absolute_difference_in_changes_between_members_as_percent_of_their_mean_size": 4.3}, "RPBE against r²SCAN+rVV10": {"on_each_member's_sign": {"agree": 2, "disagree": 0}, "on_each_pair's_order": {"agree": 1, "disagree": 0}, "mean_difference": -0.045, "mean_absolute_difference_as_percent_of_the_mean_size": 3.8, "mean_absolute_difference_in_changes_between_members_as_percent_of_their_mean_size": 47.8}}}, {"quantity": "the largest rise on the whole way from the reactants to the products, any desorption included, in eV", "methods_and_checks": [{"for": ["0"], "about": "Plane-wave PAW DFT on slabs in the DFT code, with no zero-point terms. A learned potential proposed the structures, r²SCAN+rVV10 converged them, and any other method is a single point on those. This sort of step missed our check against measurements. Against 10 barriers from the gas to the dissociation of H₂, CH₄ and NH₃ on elemental metals, derived from experiments, r²SCAN+rVV10 was off by 0.34 eV on average (55% of their mean size), and too low in 9. Of 24 differences over 0.3 eV between those cases, r²SCAN+rVV10 had the right sign in 24, and was off by 0.26 eV (35%) on average. Most of the references are for a rigid face, where ours relaxes. That of H₂ on Ru is on the way in from the gas, where ours is a later saddle. No precursor was checked. RPBE has no dispersion term, so can put a state that dispersion binds, as it does a large adsorbed molecule, far too high. The methods' agreement is therefore also counted without it."}, {"for": ["1"], "about": "Plane-wave PAW DFT on slabs in the DFT code, with no zero-point terms. A learned potential proposed the structures, r²SCAN+rVV10 converged them, and any other method is a single point on those. This sort of step hasn't been checked against measurements. Where 17 of our saddles' energies from the gas were set against experiments, mostly for small molecules on silicon and metals, r²SCAN+rVV10 was off by 0.38 eV on average (70% of their mean size), and too low in 16. On the same structures the error was 0.30 eV (55%) in rev-vdW-DF2, 0.28 eV (51%) in RPBE. RPBE has no dispersion term, so can put a state that dispersion binds, as it does a large adsorbed molecule, far too high. The methods' agreement is therefore also counted without it."}], "members": [{"member": "0", "note": "Its own record lists a doubt. The program warned of one of its states in rev-vdW-DF2 and RPBE.", "r²SCAN+rVV10": 1.56, "rev-vdW-DF2": 1.48, "RPBE": 1.46}, {"member": "1", "note": "Its own record lists a doubt. Its saddle is very loose, or another motion's. The program warned of one of its states in rev-vdW-DF2 and RPBE.", "r²SCAN+rVV10": 1.33, "rev-vdW-DF2": 1.26, "RPBE": 1.34}], "agreement": {"margin": 0.03, "all methods but RPBE": {"on_each_member's_sign": {"agree": 2, "disagree": 0}, "on_each_pair's_order": {"agree": 1, "disagree": 0}}, "all methods": {"on_each_member's_sign": {"agree": 2, "disagree": 0}, "on_each_pair's_order": {"agree": 1, "disagree": 0}}, "rev-vdW-DF2 against r²SCAN+rVV10": {"on_each_member's_sign": {"agree": 2, "disagree": 0}, "on_each_pair's_order": {"agree": 1, "disagree": 0}, "mean_difference": -0.075, "mean_absolute_difference_as_percent_of_the_mean_size": 5.2, "mean_absolute_difference_in_changes_between_members_as_percent_of_their_mean_size": 4.3}, "RPBE against r²SCAN+rVV10": {"on_each_member's_sign": {"agree": 2, "disagree": 0}, "on_each_pair's_order": {"agree": 1, "disagree": 0}, "mean_difference": -0.045, "mean_absolute_difference_as_percent_of_the_mean_size": 3.8, "mean_absolute_difference_in_changes_between_members_as_percent_of_their_mean_size": 47.8}}}, {"quantity": "the reaction energy, in eV", "methods_and_checks": [{"for": ["0"], "about": "Plane-wave PAW DFT on slabs in the DFT code, with no zero-point terms. A learned potential proposed the structures, r²SCAN+rVV10 converged them, and any other method is a single point on those. This sort of step missed our check against measurements. Against 10 barriers from the gas to the dissociation of H₂, CH₄ and NH₃ on elemental metals, derived from experiments, r²SCAN+rVV10 was off by 0.34 eV on average (55% of their mean size), and too low in 9. Of 24 differences over 0.3 eV between those cases, r²SCAN+rVV10 had the right sign in 24, and was off by 0.26 eV (35%) on average. Most of the references are for a rigid face, where ours relaxes. That of H₂ on Ru is on the way in from the gas, where ours is a later saddle. No precursor was checked. RPBE has no dispersion term, so can put a state that dispersion binds, as it does a large adsorbed molecule, far too high. The methods' agreement is therefore also counted without it."}, {"for": ["1"], "about": "Plane-wave PAW DFT on slabs in the DFT code, with no zero-point terms. A learned potential proposed the structures, r²SCAN+rVV10 converged them, and any other method is a single point on those. This sort of step hasn't been checked against measurements. Where 17 of our saddles' energies from the gas were set against experiments, mostly for small molecules on silicon and metals, r²SCAN+rVV10 was off by 0.38 eV on average (70% of their mean size), and too low in 16. On the same structures the error was 0.30 eV (55%) in rev-vdW-DF2, 0.28 eV (51%) in RPBE. RPBE has no dispersion term, so can put a state that dispersion binds, as it does a large adsorbed molecule, far too high. The methods' agreement is therefore also counted without it."}], "members": [{"member": "0", "note": "Its own record lists a doubt. The program warned of one of its states in rev-vdW-DF2 and RPBE.", "rev-vdW-DF2": -0.63, "RPBE": 0.61}, {"member": "1", "note": "Its own record lists a doubt. The program warned of one of its states in rev-vdW-DF2 and RPBE.", "r²SCAN+rVV10": 0.88, "rev-vdW-DF2": 0.91, "RPBE": 0.99}]}]}